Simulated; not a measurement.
{"formula": "V5Au", "space_group": "Cmmm", "property": "magnetic ordering temperature, exchange couplings and magnons", "method": {"name": "r²SCAN linear response, with a classical Monte Carlo", "program": "The DFT code and UppASD 6.0.2"}, "notes": ["The spins are turned slightly, with all the electrons free to relax, and the energy is mapped on E = −Σ J e·e over pairs of unit vectors, so a positive J favours parallel spins.", "The model leaves out anisotropy, which can hold a collinear order against a small gain.", "The Curie–Weiss temperature is much rougher than an ordering temperature, and can have the wrong sign where couplings compete.", "A coupling's neighbours are the number of such pairs that an atom of its first site has, on average.", "An element's sites are numbered as they come in the structure.", "The values leave out spin–orbit coupling.", "The remaining notes are on the crystal's structure and ground state.", "r²SCAN can give a metal moments that are too large, or that the real one lacks, and can choose the wrong order."], "caution": "The crystal's structure or ground state is in some doubt; see the notes after the results.", "structure": {"cell": {"a": 4.364, "b": 12.425, "c": 3.112}, "sites": [["V", "2a", 0, 0, 0], ["V", "4i", 0, 0.3209, 0], ["V", "4j", 0, 0.1663, 0.5], ["Au", "2c", 0.5, 0, 0.5]], "relaxed_in": "r²SCAN", "starting_structure": "a calculated one from the Alexandria database"}, "values": {"neel_temperature_K": null, "mean_field_temperature_K": null, "curie_weiss_temperature_K": -761, "model_keeps_the_order": false, "magnon_bandwidth_meV": null, "mean_spins_with_what_they_induce_μB": {"V1": 1.59, "V2": 0.42, "V3": 0.85}, "chief_couplings": [{"pair": "V2–V3", "distance_Å": 2.47, "neighbours": 2, "spins": "opposed", "J_meV": -13.7}, {"pair": "V2–V3", "distance_Å": 2.68, "neighbours": 4, "spins": "half opposed", "J_meV": -6.1}, {"pair": "V1–V3", "distance_Å": 2.59, "neighbours": 4, "spins": "opposed", "J_meV": -43.6}, {"pair": "V2–V2", "distance_Å": 2.8, "neighbours": 1, "spins": "opposed", "J_meV": -6.9}, {"pair": "V2–V2", "distance_Å": 2.8, "neighbours": 1, "spins": "parallel", "J_meV": -5.1}, {"pair": "V3–V3", "distance_Å": 3.01, "neighbours": 1, "spins": "opposed", "J_meV": -2.1}, {"pair": "V3–V3", "distance_Å": 3.01, "neighbours": 1, "spins": "parallel", "J_meV": 1.4}, {"pair": "V3–V3", "distance_Å": 3.11, "neighbours": 2, "spins": "parallel", "J_meV": -12.0}, {"pair": "V1–V1", "distance_Å": 3.11, "neighbours": 2, "spins": "parallel", "J_meV": -22.2}, {"pair": "V1–V1", "distance_Å": 4.36, "neighbours": 2, "spins": "opposed", "J_meV": -13.7}, {"pair": "V1–V2", "distance_Å": 5.06, "neighbours": 4, "spins": "parallel", "J_meV": -6.6}]}, "ground_state": {"method": "r²SCAN", "program": "dft", "energy_above_hull_meV_per_atom": 30, "magnetic_order": "antiferromagnetic"}, "notes_on_the_results": {"notes": ["In this calculation it is a metal.", "All of one atom's couplings add up to: V1 +127, V2 +19.7, V3 +102 meV. In such a sum each counts as positive where it favours this order. The model fades them out between 12 and 24 Å, and each sum is of the faded ones, though the chief couplings are given whole. Pairs that the crystal's symmetry relates have different couplings in this order, which no Heisenberg model on a rigid lattice would give. The couplings are therefore averaged, and then add up to: V1 +133, V2 +15.7, V3 +96.1 meV. In the model, parallel spins lie 122 meV per spin above this order, with the structure held.", "Cooled in UppASD, the model ends in a spiral or canted state, 1.5 meV per spin below this order. That gain is 4.0% of the cooled state's energy. In that state the V1–V3 pairs at 2.59 Å that are opposed in this order have a mean cosine of −0.79, and the V2–V3 pairs at 2.68 Å that are parallel in this order have a mean cosine of −0.45. That is for the averaged couplings. With those that were calculated, a small turn lowers this order's energy.", "In a classical Monte Carlo (UppASD) the cooled state orders at 134 K, against 427 K in mean field. Since that state isn't the collinear order that was calculated, neither of its temperatures is given as a value. Couplings from small turns may not hold so far from the calculated order, so they suggest only that turning some spins would lower it. Pairs with the small moments of V2 and V3 carry 90% of the couplings. Such moments change their size as they turn, which the model leaves out, so the temperatures are rough.", "The response is on a k-mesh of 576 points, with a smearing of 0.1 eV.", "A metal's distant couplings converge slowly. In our test on 142 metals of up to 16 atoms, by the force theorem, a k-mesh 1.5 times as fine, with the couplings faded out by 36 Å, changed the mean-field temperature by a median 1%. It changed those stiffnesses and magnon speeds that we would give as values by a median 3%, and one in ten by over 14%, and it reversed the order's stability against small turns in 9 of the metals.", "The remaining notes are on the crystal's structure and ground state.", "In its magnetic order, a distortion strains the crystal by up to 0.2%, which is averaged out in the structure that is given."]}, "run_times": {"this_property": ["r²SCAN single point (12 atoms, 96 k-points, spin-polarised, light settings): 12 s on 4 vCPUs (AMD EPYC).", "r²SCAN single point with exchange couplings (12 atoms, 576 k-points, spin-polarised): 22 min on 16 vCPUs (Intel Xeon).", "UppASD, classical Heisenberg Monte Carlo temperature scan with the model's ground state (10 spins and 17,024 couplings per cell, supercells of some thousands of spins): 43 min on 4 vCPUs (AMD EPYC).", "Together these used 8.7 vCPU-hours."]}}